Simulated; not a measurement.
{"formula": "BaIrZnAl2", "space_group": "P4/mmm", "property": "optical response and colour of a metal", "method": {"name": "r²SCAN", "program": "dft", "known_error": "In our tests on 21 metals, its reflectance near 633 nm missed the measured one by 4 percentage points in the median, but by 19 to 28 in copper, TiN and AuAl₂, and in an earlier test by 38 in VN."}, "notes": ["The spectrum is that of independent particles, without local fields or spin–orbit coupling. The free electrons' damping isn't calculated, but taken as 0.1 eV. The transitions between bands are smeared by 0.1 eV, and their lifetimes, which would smooth peaks and dips, are left out.", "A reflectance is a flat surface's at normal incidence, and the colour is that of its mirror reflection in daylight. They and ε are means over polarisations. The film is free-standing and has that mean ε, and the sunlight is AM1.5G. The sphere is far smaller than the wavelength, and a value for a range is a mean over photon energy.", "These are the figures of the magnetic order that is given, and can change much with that order. The plasma energy and colour can be far off if the moments are false.", "The lowest plasmon is taken as the first energy at which ε₁ rises through zero with an ε₂ under 2, or under 5 if that zero is sharp. The strongest peak of energy loss can lie far higher. Over 8 eV ε₁ often grazes zero, so the plasmon can be many eV wide, and another zero could have counted. Its energy hasn't been tested against measurement."], "caution": "The crystal's structure or ground state is in some doubt; see the notes after the results.", "values": {"unscreened_plasma_energy_of_free_electrons_eV": 2.77, "least_unscreened_plasma_energy_over_polarisations_eV": 2.66, "polarisation_of_plasmon_and_onset": "none, as they are those of the mean ε", "lowest_plasmon_eV": 12.4, "interband_onset_eV": null, "reflectance_percent": {"450 nm": 46, "550 nm": 44, "633 nm": 41, "650 nm": 40}, "permittivity_at_633_nm": {"ε1": 15, "ε2": 12}, "interband_ε2": {"0.5 eV": 4.2, "0.75 eV": 5.6, "1 eV": 5.9, "1.25 eV": 6.0, "1.5 eV": 8.6, "2 eV": 12, "3 eV": 16, "5 eV": 7.7}, "colour_CIELAB": {"L*": 72, "a*": -1, "b*": -2, "C*": 3}, "sunlight_absorbed_by_an_opaque_piece_percent": 60, "daylight_through_a_10_nm_film_percent": 27, "width_of_hyperbolic_range_eV": 0.0, "absorption_of_a_small_sphere_in_water_um2_per_um3": {"400 to 700 nm": 9.5, "700 to 1350 nm": 3.8}, "mean_interband_ε2_from_800_to_2500_nm": 6.1}, "structure": {"cell": {"a": 4.785, "c": 4.971}, "sites": [["Ba", "1a", 0, 0, 0], ["Ir", "1d", 0.5, 0.5, 0.5], ["Zn", "1c", 0.5, 0.5, 0], ["Al", "2e", 0, 0.5, 0.5]], "relaxed_in": "r²SCAN", "starting_structure": "a calculated one from the Alexandria database"}, "ground_state": {"method": "r²SCAN", "program": "dft", "energy_above_hull_meV_per_atom": 67, "magnetic_order": "ferromagnetic"}, "notes_on_the_results": {"notes": ["The free electrons' plasma energy is 2.77 eV (2.8 across c and 2.7 along c). The mean ε₁ first rises through zero at 0.65 eV, but with an ε₂ of 7.7 that is too damped to count as a plasmon. The lowest zero that is sharp, or has little loss, is the plasmon at 12.40 eV.", "Up to 8 eV, the mean ε₂ of the transitions between bands has a local peak of 17 at 2.6 eV. It is already over 1 at 0.3 eV, the lowest energy that is looked at, so no onset is given. A clear window, in which it stays under 1 just above the plasmon, is looked for only where the plasmon lies under 5 eV.", "At 633 nm, depending on the polarisation, it reflects 45% across c and 35% along c, a contrast of 10 points.", "Between 0.5 and 5 eV, a small sphere of it in water absorbs with its most prominent peak at 0.61 eV, where its cross-section for each volume is 8.1 μm² per μm³ and ε is −2.1 + 6.5i for the polarisation that absorbs most. By 5 eV that cross-section has risen further, to 63. The sphere's plasmon needs ε₁ near −3.5 and a small ε₂.", "From 3.29 eV to 3.83 eV, ε₁ is negative for one polarisation and positive for another, and that is the widest of several such stretches. But to count as hyperbolic it has to be larger in size than ε₂ in both, and no such range is 0.05 eV wide. Within that stretch it comes nearest at 3.55 eV, where ε is −3.6 + 14i across c and 3.5 + 14i along c.", "The remaining notes are on the crystal's structure and ground state.", "DFT often gives a metal weak moments that the real one lacks, so this one's may not be real."]}, "run_times": {"this_property": ["r²SCAN single point with independent-particle optics (5 atoms, 768 k-points, 384-point k-mesh for the optics, 67 bands, k·p interpolation between the k-points, spin-polarised): 78 s on 4 vCPUs (Intel Xeon)."]}}